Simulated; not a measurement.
{"formula": "CaIn2P2", "space_group": "P6_3/mmc", "property": "spin–orbit splittings at the band edges", "method": {"name": "r²SCAN with spin–orbit coupling", "program": "dft", "known_error": "In our tests on 11 semiconductors with no atom heavier than tellurium, r²SCAN's split-off energies were typically 5% under the measured ones (in Carrier and Wei, arXiv:cond-mat/0403409), while its gaps are usually too narrow, and its spin splittings have had only one test against measurement (Sakano et al., arXiv:1205.3005)."}, "notes": ["The bands, and so the gap, were made self-consistent with spin–orbit coupling, with no atom moved.", "The crystal has an inversion, which with time reversal keeps every level twofold, so no band's spins are split."], "structure": {"cell": {"a": 4.049, "c": 17.479}, "sites": [["Ca", "2a", 0, 0, 0], ["In", "4f", "1/3", "2/3", 0.1701], ["P", "4f", "1/3", "2/3", 0.6027]], "relaxed_in": "r²SCAN", "starting_structure": "a measured one from the Crystallography Open Database"}, "values": {"r²SCAN_gap_without_the_coupling_eV": 0.84, "r²SCAN_gap_with_the_coupling_eV": 0.84, "valence_top_at": "Γ", "conduction_bottom_at": "M", "valence_spin_splitting_meV": 0, "valence_spin_splitting_coefficient_α_eV_Å": 0, "conduction_spin_splitting_meV": 0, "conduction_spin_splitting_coefficient_α_eV_Å": 0}, "ground_state": {"method": "r²SCAN", "program": "dft", "energy_above_hull_meV_per_atom": 0, "magnetic_order": "none"}, "notes_on_the_results": {"notes": ["Without the coupling, neither edge is a threefold level that lies clear of the other bands, so no split-off energy is given.", "The remaining notes are on the crystal's structure and ground state.", "At its size, the gap in r²SCAN is typically 20 to 40% too narrow, by our tests, and can be under half the real one."]}, "run_times": {"this_property": ["r²SCAN+SOC single point with band energies (10 atoms, 98 k-points, with a search for the band edges): 66 s on 16 vCPUs (Intel Xeon)."]}}